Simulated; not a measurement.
{"material": "amorphous Si₀.₇Hf₀.₃O₁.₇₁N₀.₁₉ on AlGaAs₂", "family": "amorphous insulators on silicon, germanium and other cubic channels", "design": {"channel": "AlGaAs2", "host": "Si", "guest": "Hf", "share": 0.3, "nitrogen": 0.1}, "what": "one periodic stack of amorphous Si₀.₇Hf₀.₃O₁.₇₁N₀.₁₉ and AlGaAs₂(001), with two interfaces", "formula": "Al24Ga24Hf15As40N10O97Si35", "method": "A stack is periodic, with two abrupt interfaces on AlGaAs₂(001), and has no native oxide, interlayer, hydrogen or fixed charge. Both of the channel's faces end in Al and Ga. The insulator has just enough extra anions to take the electrons of the faces' cut bonds. The channel is an unstrained, ordered cell of eight atoms, and not a random alloy. The insulator was melted and quenched between the faces by the learned potential PET-MAD, with every mass set to 25 u, under restraints that keep the channel whole, its back bonds free of anions, the anions apart and the film unpolarised. Then r²SCAN relaxed it for up to about eight steps at one k-point, with the channel's inner planes held, and lined up the two sides by the potentials at their atoms. The insulator's edges are medians over 6 cells of the glass alone, which PET-MAD quenched and r²SCAN relaxed. They are from PBE0 with 1/ε∞ of exact exchange, in one snapshot of PET-MAD's zero-point and 300 K vibrations. The channel's edges are HSE06's at r²SCAN's lattice, with the valence edge raised as spin–orbit coupling raises r²SCAN's. The code is our DFT code, but for the channel's lattice and spin–orbit shift and the glass's ε∞, which are VASP's.", "check_against_measurements": {"summary": "This method failed its check, against internal photoemission from one group on 12 channels and photoemission from seven groups on silicon. Between channels, a change in the insulator's conduction edge over the channel's valence edge was 0.68 eV off (root mean square), where 0.5 was allowed and predicting no change gives 0.70. A change of insulator was 0.69 eV off for electrons, against 0.64, and 0.87 for holes, against 0.92. Without silica, both were about twice as far off as predicting no change. Against internal photoemission, the conduction edges of insulators other than silica lay 0.5 eV too low on silicon, on average, and 0.5 eV too high on germanium. Barriers for holes were 0.7 eV too high on average, and Al₂O₃'s and HfO₂'s on silicon 0.9 to 2.3 eV too high. Nine of the alloy channels weren't compared, SiGe among them. The channel's gap, which the barrier for electrons subtracts, is unchecked, as are the density, the permittivity and the bonds.", "properties": {}}, "caveats": ["The potential feels no long-range field, and it sets where the ions near the interface end up, and so the interface's dipole. Melting eight pairs again in r²SCAN moved their mean barriers by up to 0.7 eV, and the standard errors leave that out.", "A stack has a gap if r²SCAN gives it over 0.3 eV at its one k-point. The others are averaged in, and the mean is unsound if they are the majority.", "By our own rule, a cell is partly crystallised if its cations' strongest Bragg peak is over half a perfect crystal's. Glassy ones have 0.15 to 0.4 of it, and some lie between.", "The hybrid's gaps of these glasses can miss those of real films by about 2 eV either way. Silica's is 9.9 eV against a measured 8.9 (Afanas'ev and Stesmans, 2000)."], "this_stack": {"electron_barrier_ev": 1.991, "hole_barrier_ev": 3.862, "r2scan_gap_at_one_k_point_ev": 1.231}, "mean_of_all_stacks": {"electron_barrier_ev": 2.108, "hole_barrier_ev": 3.747, "percent_with_a_gap": 100.0}, "partly_crystallised": false, "strongest_bragg_peak_of_the_cations": 0.181, "mean_atom_of_the_channel_faces": {"bonds_to_insulator_anions": 1.875, "bonds_to_insulator_cations": 0.062, "bonds_along_the_face": 0.0, "share_with_under_four_bonds": 0.25}, "largest_force_left_ev_angstrom": 0.075, "quench_ps": 13.8, "structure_from_learned_potential": {"lattice_angstrom": [[11.347, 0.0, 0.0], [0.0, 11.347, 0.0], [0.0, 0.0, 33.114]], "sites_fractional": [["Al", 0.0402, 0.9909, 0.452], ["Ga", 0.3077, 0.3001, 0.4266], ["Al", 0.9612, 0.4769, 0.4141], ["Ga", 0.268, 0.7337, 0.4273], ["Al", 0.452, 0.9793, 0.4346], ["Ga", 0.7663, 0.2449, 0.4219], ["Al", 0.5248, 0.4843, 0.4345], ["Ga", 0.7101, 0.7082, 0.4339], ["As", 0.1319, 0.3758, 0.3879], ["As", 0.375, 0.1271, 0.3863], ["As", 0.1213, 0.8656, 0.3908], ["As", 0.3968, 0.6132, 0.3865], ["As", 0.627, 0.3651, 0.3834], ["As", 0.8936, 0.1085, 0.3879], ["As", 0.6139, 0.874, 0.394], ["As", 0.8652, 0.6371, 0.3829], ["Al", 0.9986, 0.2428, 0.3439], ["Ga", 0.2407, 0.9945, 0.3454], ["Al", 0.003, 0.7547, 0.343], ["Ga", 0.2554, 0.5058, 0.3437], ["Al", 0.5003, 0.2464, 0.3417], ["Ga", 0.751, 0.0015, 0.3467], ["Al", 0.5019, 0.7528, 0.3443], ["Ga", 0.7476, 0.4971, 0.3421], ["As", 0.1246, 0.125, 0.2998], ["As", 0.3754, 0.375, 0.2998], ["As", 0.1246, 0.625, 0.2998], ["As", 0.3754, 0.875, 0.2998], ["As", 0.6246, 0.125, 0.2998], ["As", 0.8754, 0.375, 0.2998], ["As", 0.6246, 0.625, 0.2998], ["As", 0.8754, 0.875, 0.2998], ["Al", 0.0, 0.0, 0.257], ["Ga", 0.25, 0.25, 0.257], ["Al", 0.0, 0.5, 0.257], ["Ga", 0.25, 0.75, 0.257], ["Al", 0.5, 0.0, 0.257], ["Ga", 0.75, 0.25, 0.257], ["Al", 0.5, 0.5, 0.257], ["Ga", 0.75, 0.75, 0.257], ["As", 0.1246, 0.375, 0.2142], ["As", 0.3754, 0.125, 0.2142], ["As", 0.1246, 0.875, 0.2142], ["As", 0.3754, 0.625, 0.2142], ["As", 0.6246, 0.375, 0.2142], ["As", 0.8754, 0.125, 0.2142], ["As", 0.6246, 0.875, 0.2142], ["As", 0.8754, 0.625, 0.2142], ["Al", 0.0, 0.25, 0.1713], ["Ga", 0.25, 0.0, 0.1713], ["Al", 0.0, 0.75, 0.1713], ["Ga", 0.25, 0.5, 0.1713], ["Al", 0.5, 0.25, 0.1713], ["Ga", 0.75, 0.0, 0.1713], ["Al", 0.5, 0.75, 0.1713], ["Ga", 0.75, 0.5, 0.1713], ["As", 0.1246, 0.125, 0.1285], ["As", 0.3754, 0.375, 0.1285], ["As", 0.1246, 0.625, 0.1285], ["As", 0.3754, 0.875, 0.1285], ["As", 0.6246, 0.125, 0.1285], ["As", 0.8754, 0.375, 0.1285], ["As", 0.6246, 0.625, 0.1285], ["As", 0.8754, 0.875, 0.1285], ["Al", 0.996, 0.0056, 0.0879], ["Ga", 0.2519, 0.2531, 0.086], ["Al", 0.0015, 0.4994, 0.0857], ["Ga", 0.2435, 0.7588, 0.0864], ["Al", 0.4973, 0.0008, 0.0848], ["Ga", 0.7487, 0.2528, 0.0868], ["Al", 0.5037, 0.4967, 0.0862], ["Ga", 0.7531, 0.7476, 0.0878], ["As", 0.1099, 0.3593, 0.0463], ["As", 0.3909, 0.1375, 0.0378], ["As", 0.114, 0.8859, 0.0431], ["As", 0.3773, 0.6326, 0.0494], ["As", 0.6344, 0.3748, 0.0402], ["As", 0.8841, 0.1401, 0.045], ["As", 0.6158, 0.8577, 0.0459], ["As", 0.8824, 0.6367, 0.0428], ["Al", 0.993, 0.2243, 0.9821], ["Ga", 0.2109, 0.0535, 0.0128], ["Al", 0.9786, 0.7793, 0.9953], ["Ga", 0.2518, 0.4883, 0.0199], ["Al", 0.4888, 0.2979, 0.9917], ["Ga", 0.745, 0.0034, 0.0215], ["Al", 0.5155, 0.7057, 0.999], ["Ga", 0.7358, 0.5346, 0.0031], ["O", 0.8125, 0.271, 0.7497], ["Si", 0.6206, 0.6519, 0.815], ["Si", 0.2951, 0.9384, 0.4873], ["O", 0.6165, 0.17, 0.619], ["O", 0.2287, 0.6829, 0.9064], ["O", 0.9107, 0.9718, 0.7769], ["O", 0.1151, 0.2096, 0.6464], ["Si", 0.8329, 0.4356, 0.8593], ["O", 0.3037, 0.8994, 0.5341], ["Hf", 0.9619, 0.6507, 0.5441], ["O", 0.1209, 0.1436, 0.9829], ["O", 0.3996, 0.331, 0.8617], ["O", 0.2959, 0.025, 0.6004], ["Hf", 0.8559, 0.9937, 0.8366], ["Hf", 0.5673, 0.3011, 0.879], ["O", 0.5261, 0.7331, 0.7924], ["Hf", 0.0894, 0.0333, 0.7511], ["O", 0.0187, 0.2992, 0.7051], ["O", 0.3557, 0.89, 0.7836], ["Si", 0.4957, 0.865, 0.7776], ["O", 0.0914, 0.1164, 0.5371], ["O", 0.5687, 0.9569, 0.8046], ["Si", 0.2886, 0.2643, 0.8827], ["Hf", 0.7273, 0.3001, 0.6039], ["N", 0.6135, 0.3, 0.8044], ["Si", 0.5085, 0.8312, 0.9247], ["O", 0.231, 0.2843, 0.5762], ["Si", 0.7615, 0.8948, 0.9383], ["Si", 0.2531, 0.6204, 0.5193], ["O", 0.7511, 0.1303, 0.8147], ["Si", 0.8784, 0.6926, 0.8258], ["O", 0.2544, 0.3527, 0.9197], ["O", 0.3708, 0.3981, 0.9922], ["O", 0.8046, 0.0452, 0.6429], ["N", 0.6073, 0.5963, 0.9746], ["O", 0.929, 0.2551, 0.5071], ["O", 0.27, 0.4822, 0.5315], ["Si", 0.9412, 0.4567, 0.936], ["O", 0.1762, 0.8071, 0.8244], ["O", 0.8779, 0.5627, 0.5017], ["O", 0.4161, 0.4148, 0.7651], ["Hf", 0.1617, 0.129, 0.5903], ["O", 0.3288, 0.5854, 0.8437], ["Hf", 0.5363, 0.1301, 0.7942], ["O", 0.9545, 0.0422, 0.7072], ["O", 0.656, 0.4431, 0.5813], ["N", 0.8617, 0.3578, 0.8181], ["O", 0.7566, 0.2049, 0.5552], ["O", 0.8975, 0.4837, 0.7427], ["O", 0.7908, 0.2629, 0.6683], ["O", 0.729, 0.1858, 0.4716], ["O", 0.8228, 0.5381, 0.9479], ["Si", 0.1493, 0.6225, 0.9407], ["Si", 0.1306, 0.3318, 0.6729], ["Si", 0.6164, 0.9028, 0.5532], ["N", 0.8955, 0.8224, 0.5475], ["O", 0.9726, 0.3754, 0.9735], ["O", 0.6942, 0.4385, 0.8793], ["O", 0.1518, 0.3113, 0.5003], ["Si", 0.1201, 0.7529, 0.7818], ["O", 0.1326, 0.6673, 0.5414], ["O", 0.4448, 0.8014, 0.967], ["Si", 0.7737, 0.4891, 0.4784], ["O", 0.176, 0.2322, 0.855], ["Si", 0.3721, 0.9326, 0.5749], ["O", 0.871, 0.8485, 0.9654], ["O", 0.8591, 0.8198, 0.7198], ["O", 0.6813, 0.2065, 0.9132], ["Si", 0.7866, 0.251, 0.5099], ["N", 0.9264, 0.5716, 0.6017], ["N", 0.6574, 0.7973, 0.9286], ["O", 0.8047, 0.7705, 0.4722], ["O", 0.8434, 0.591, 0.6818], ["N", 0.1691, 0.3899, 0.7794], ["Si", 0.4608, 0.7043, 0.5753], ["O", 0.0412, 0.1811, 0.7888], ["O", 0.5802, 0.7653, 0.5561], ["Si", 0.265, 0.9184, 0.8198], ["O", 0.3345, 0.1422, 0.9043], ["Hf", 0.8674, 0.6587, 0.7407], ["O", 0.5191, 0.1282, 0.8596], ["O", 0.497, 0.598, 0.6061], ["O", 0.6564, 0.4509, 0.6549], ["O", 0.0068, 0.0435, 0.6137], ["O", 0.8908, 0.1626, 0.9491], ["O", 0.4922, 0.9707, 0.9162], ["O", 0.0878, 0.4402, 0.6444], ["Si", 0.9975, 0.4407, 0.6052], ["O", 0.2122, 0.1256, 0.7283], ["O", 0.3655, 0.8512, 0.4531], ["O", 0.9145, 0.9719, 0.4814], ["O", 0.7267, 0.0072, 0.7268], ["N", 0.6551, 0.5627, 0.458], ["O", 0.3401, 0.9562, 0.8586], ["O", 0.412, 0.3916, 0.4518], ["Si", 0.3546, 0.4313, 0.9425], ["Si", 0.8558, 0.9565, 0.7313], ["Si", 0.0579, 0.2008, 0.4987], ["O", 0.4441, 0.751, 0.89], ["Si", 0.5587, 0.4161, 0.7767], ["O", 0.8691, 0.5778, 0.856], ["O", 0.0633, 0.4341, 0.5619], ["O", 0.7569, 0.6682, 0.793], ["Si", 0.4219, 0.0476, 0.8833], ["O", 0.4152, 0.5384, 0.9159], ["O", 0.1594, 0.9301, 0.4779], ["Si", 0.3533, 0.6411, 0.8873], ["O", 0.6387, 0.4442, 0.738], ["O", 0.8616, 0.8145, 0.8486], ["Si", 0.6646, 0.0433, 0.6299], ["O", 0.6431, 0.6681, 0.8615], ["O", 0.1795, 0.0321, 0.8095], ["O", 0.7098, 0.6524, 0.6214], ["O", 0.2368, 0.6451, 0.4723], ["N", 0.9905, 0.0672, 0.8597], ["Hf", 0.6794, 0.6104, 0.918], ["O", 0.7904, 0.9931, 0.9011], ["O", 0.3757, 0.1837, 0.7912], ["O", 0.8524, 0.4097, 0.4432], ["O", 0.0438, 0.5459, 0.9223], ["O", 0.531, 0.877, 0.7305], ["O", 0.396, 0.8111, 0.6002], ["Si", 0.7746, 0.1159, 0.9299], ["O", 0.0952, 0.7138, 0.9719], ["Si", 0.0917, 0.1341, 0.8338], ["O", 0.0746, 0.1412, 0.4556], ["O", 0.6954, 0.9404, 0.5945], ["O", 0.5318, 0.111, 0.7335], ["O", 0.2108, 0.6531, 0.7658], ["O", 0.8952, 0.7852, 0.6369], ["Si", 0.1847, 0.3763, 0.5425], ["O", 0.241, 0.533, 0.9641], ["Hf", 0.2859, 0.5194, 0.7909], ["O", 0.5835, 0.9843, 0.6642], ["Si", 0.7628, 0.2644, 0.7962], ["Hf", 0.2836, 0.2721, 0.7499], ["O", 0.9089, 0.3819, 0.8964], ["O", 0.1186, 0.8622, 0.7503], ["O", 0.734, 0.3854, 0.5087], ["Hf", 0.9376, 0.1639, 0.6586], ["O", 0.3846, 0.0476, 0.4776], ["O", 0.4871, 0.334, 0.9379], ["Si", 0.5896, 0.9975, 0.7125], ["Si", 0.8467, 0.6497, 0.6355], ["Hf", 0.7702, 0.4082, 0.7015], ["O", 0.7019, 0.9338, 0.5166], ["O", 0.7143, 0.0183, 0.9651], ["Si", 0.6245, 0.5377, 0.6158], ["N", 0.9832, 0.6909, 0.7888], ["O", 0.9146, 0.3218, 0.6116], ["O", 0.5017, 0.9839, 0.5614], ["O", 0.2534, 0.3495, 0.6951], ["Si", 0.8319, 0.876, 0.5022], ["Hf", 0.8856, 0.9171, 0.5998], ["O", 0.3764, 0.6688, 0.5386], ["O", 0.5685, 0.5229, 0.8085], ["Hf", 0.9907, 0.3488, 0.7676]]}, "structure_after_r2scan": {"lattice_angstrom": [[11.347, 0.0, 0.0], [0.0, 11.347, 0.0], [0.0, 0.0, 33.114]], "sites_fractional": [["Al", 0.0391, 0.9961, 0.4487], ["Ga", 0.3053, 0.2957, 0.4236], ["Al", 0.9625, 0.4754, 0.4143], ["Ga", 0.2682, 0.7381, 0.4242], ["Al", 0.4609, 0.9797, 0.431], ["Ga", 0.7657, 0.2431, 0.4198], ["Al", 0.5225, 0.4842, 0.4314], ["Ga", 0.7134, 0.7069, 0.4315], ["As", 0.1312, 0.375, 0.3869], ["As", 0.3745, 0.1251, 0.3843], ["As", 0.1198, 0.8659, 0.3897], ["As", 0.3958, 0.6147, 0.3849], ["As", 0.6273, 0.3629, 0.3819], ["As", 0.8936, 0.1065, 0.3868], ["As", 0.6192, 0.8726, 0.3923], ["As", 0.8676, 0.635, 0.382], ["Al", 0.9984, 0.2432, 0.3435], ["Ga", 0.2403, 0.9937, 0.3446], ["Al", 0.0026, 0.7535, 0.3422], ["Ga", 0.2546, 0.5053, 0.3432], ["Al", 0.4992, 0.2459, 0.3408], ["Ga", 0.7513, 0.0008, 0.3458], ["Al", 0.5028, 0.7535, 0.3436], ["Ga", 0.7478, 0.4967, 0.3417], ["As", 0.1246, 0.125, 0.2998], ["As", 0.3754, 0.375, 0.2998], ["As", 0.1246, 0.625, 0.2998], ["As", 0.3754, 0.875, 0.2998], ["As", 0.6246, 0.125, 0.2998], ["As", 0.8754, 0.375, 0.2998], ["As", 0.6246, 0.625, 0.2998], ["As", 0.8754, 0.875, 0.2998], ["Al", 0.0, 0.0, 0.257], ["Ga", 0.25, 0.25, 0.257], ["Al", 0.0, 0.5, 0.257], ["Ga", 0.25, 0.75, 0.257], ["Al", 0.5, 0.0, 0.257], ["Ga", 0.75, 0.25, 0.257], ["Al", 0.5, 0.5, 0.257], ["Ga", 0.75, 0.75, 0.257], ["As", 0.1246, 0.375, 0.2142], ["As", 0.3754, 0.125, 0.2142], ["As", 0.1246, 0.875, 0.2142], ["As", 0.3754, 0.625, 0.2142], ["As", 0.6246, 0.375, 0.2142], ["As", 0.8754, 0.125, 0.2142], ["As", 0.6246, 0.875, 0.2142], ["As", 0.8754, 0.625, 0.2142], ["Al", 0.0, 0.25, 0.1713], ["Ga", 0.25, 0.0, 0.1713], ["Al", 0.0, 0.75, 0.1713], ["Ga", 0.25, 0.5, 0.1713], ["Al", 0.5, 0.25, 0.1713], ["Ga", 0.75, 0.0, 0.1713], ["Al", 0.5, 0.75, 0.1713], ["Ga", 0.75, 0.5, 0.1713], ["As", 0.1246, 0.125, 0.1285], ["As", 0.3754, 0.375, 0.1285], ["As", 0.1246, 0.625, 0.1285], ["As", 0.3754, 0.875, 0.1285], ["As", 0.6246, 0.125, 0.1285], ["As", 0.8754, 0.375, 0.1285], ["As", 0.6246, 0.625, 0.1285], ["As", 0.8754, 0.875, 0.1285], ["Al", 0.9967, 0.0044, 0.0868], ["Ga", 0.2492, 0.2546, 0.0858], ["Al", 0.0001, 0.4998, 0.0852], ["Ga", 0.2421, 0.7593, 0.0864], ["Al", 0.496, 0.0017, 0.0843], ["Ga", 0.7488, 0.2518, 0.0863], ["Al", 0.5022, 0.4972, 0.0859], ["Ga", 0.7519, 0.7483, 0.0874], ["As", 0.1061, 0.358, 0.0445], ["As", 0.386, 0.1369, 0.0365], ["As", 0.1122, 0.8833, 0.0407], ["As", 0.3742, 0.6318, 0.0479], ["As", 0.6296, 0.3722, 0.0388], ["As", 0.8831, 0.1385, 0.0427], ["As", 0.6113, 0.8547, 0.0443], ["As", 0.8787, 0.6356, 0.0408], ["Al", 0.989, 0.2173, 0.9788], ["Ga", 0.207, 0.0522, 0.0098], ["Al", 0.974, 0.7775, 0.993], ["Ga", 0.248, 0.4879, 0.0187], ["Al", 0.4818, 0.2947, 0.9909], ["Ga", 0.7436, 0.9988, 0.0205], ["Al", 0.5089, 0.7055, 0.9969], ["Ga", 0.7285, 0.5324, 0.0023], ["O", 0.8085, 0.2697, 0.7456], ["Si", 0.6105, 0.6472, 0.8129], ["Si", 0.303, 0.9443, 0.4829], ["O", 0.6101, 0.1711, 0.6163], ["O", 0.2204, 0.6753, 0.9025], ["O", 0.9, 0.9701, 0.7746], ["O", 0.107, 0.2098, 0.643], ["Si", 0.8243, 0.4309, 0.8566], ["O", 0.3073, 0.8982, 0.5289], ["Hf", 0.9551, 0.6474, 0.5414], ["O", 0.1194, 0.1404, 0.9782], ["O", 0.3933, 0.3252, 0.8587], ["O", 0.2897, 0.0284, 0.5944], ["Hf", 0.8444, 0.9921, 0.8348], ["Hf", 0.5584, 0.297, 0.8802], ["O", 0.5197, 0.7317, 0.7897], ["Hf", 0.0807, 0.0296, 0.7493], ["O", 0.0125, 0.2983, 0.7021], ["O", 0.3497, 0.8896, 0.78], ["Si", 0.4901, 0.8631, 0.7746], ["O", 0.0836, 0.1191, 0.5339], ["O", 0.5659, 0.9554, 0.8002], ["Si", 0.2827, 0.2608, 0.8807], ["Hf", 0.721, 0.3027, 0.6016], ["N", 0.6067, 0.2973, 0.7962], ["Si", 0.5016, 0.826, 0.9215], ["O", 0.2187, 0.2879, 0.5726], ["Si", 0.7537, 0.8901, 0.9364], ["Si", 0.2476, 0.6236, 0.5164], ["O", 0.7436, 0.1294, 0.8111], ["Si", 0.8693, 0.689, 0.8238], ["O", 0.2483, 0.3503, 0.9171], ["O", 0.3655, 0.397, 0.9898], ["O", 0.7984, 0.0472, 0.6396], ["N", 0.6014, 0.5951, 0.9723], ["O", 0.9169, 0.2551, 0.5044], ["O", 0.261, 0.4838, 0.5267], ["Si", 0.9349, 0.4511, 0.9332], ["O", 0.1722, 0.8035, 0.8216], ["O", 0.8733, 0.5569, 0.4988], ["O", 0.4093, 0.411, 0.7586], ["Hf", 0.1534, 0.1311, 0.5871], ["O", 0.3239, 0.5818, 0.8403], ["Hf", 0.5288, 0.129, 0.7914], ["O", 0.9471, 0.0367, 0.7045], ["O", 0.6563, 0.448, 0.577], ["N", 0.8527, 0.357, 0.8142], ["O", 0.7448, 0.2061, 0.5525], ["O", 0.8961, 0.483, 0.739], ["O", 0.788, 0.264, 0.6646], ["O", 0.7224, 0.1787, 0.4684], ["O", 0.8179, 0.5344, 0.9444], ["Si", 0.142, 0.6183, 0.9378], ["Si", 0.1238, 0.3309, 0.6699], ["Si", 0.6136, 0.9041, 0.5502], ["N", 0.8907, 0.821, 0.5461], ["O", 0.9657, 0.3676, 0.9699], ["O", 0.6855, 0.4304, 0.8755], ["O", 0.1371, 0.3169, 0.4975], ["Si", 0.1128, 0.7488, 0.7797], ["O", 0.1247, 0.6703, 0.5369], ["O", 0.4366, 0.795, 0.9632], ["Si", 0.7679, 0.4859, 0.475], ["O", 0.1704, 0.2276, 0.8527], ["Si", 0.3696, 0.9352, 0.5707], ["O", 0.8647, 0.8425, 0.9622], ["O", 0.8491, 0.8164, 0.7174], ["O", 0.6753, 0.2001, 0.9114], ["Si", 0.7741, 0.248, 0.5069], ["N", 0.9202, 0.5738, 0.5996], ["N", 0.6506, 0.7934, 0.9247], ["O", 0.8056, 0.768, 0.4708], ["O", 0.8368, 0.591, 0.6795], ["N", 0.1645, 0.3878, 0.7757], ["Si", 0.4564, 0.7065, 0.5729], ["O", 0.0368, 0.1795, 0.7862], ["O", 0.5745, 0.7669, 0.5523], ["Si", 0.26, 0.9155, 0.8169], ["O", 0.3292, 0.1386, 0.9019], ["Hf", 0.857, 0.6563, 0.7392], ["O", 0.5133, 0.1253, 0.8567], ["O", 0.4943, 0.5996, 0.6032], ["O", 0.6557, 0.4494, 0.6503], ["O", 0.0004, 0.0441, 0.6105], ["O", 0.8879, 0.1548, 0.9455], ["O", 0.4869, 0.9659, 0.9131], ["O", 0.0819, 0.4391, 0.6411], ["Si", 0.99, 0.4423, 0.6026], ["O", 0.1995, 0.1224, 0.7246], ["O", 0.3683, 0.8557, 0.4478], ["O", 0.9174, 0.967, 0.4791], ["O", 0.7194, 0.0059, 0.7226], ["N", 0.6534, 0.5623, 0.4535], ["O", 0.3363, 0.9551, 0.855], ["O", 0.409, 0.3904, 0.4469], ["Si", 0.3447, 0.4314, 0.9411], ["Si", 0.8471, 0.9533, 0.7292], ["Si", 0.0467, 0.2041, 0.4961], ["O", 0.4355, 0.748, 0.8863], ["Si", 0.5513, 0.4151, 0.7709], ["O", 0.8599, 0.5738, 0.8533], ["O", 0.0543, 0.4428, 0.5586], ["O", 0.7472, 0.6639, 0.7907], ["Si", 0.417, 0.0447, 0.881], ["O", 0.4093, 0.5329, 0.9127], ["O", 0.1686, 0.9488, 0.4719], ["Si", 0.3469, 0.6362, 0.8844], ["O", 0.634, 0.4499, 0.7332], ["O", 0.8509, 0.812, 0.8453], ["Si", 0.6581, 0.0444, 0.6272], ["O", 0.6325, 0.6586, 0.8593], ["O", 0.1726, 0.028, 0.8069], ["O", 0.7054, 0.6559, 0.6187], ["O", 0.2372, 0.6513, 0.4694], ["N", 0.9818, 0.0631, 0.8558], ["Hf", 0.6735, 0.6057, 0.9169], ["O", 0.782, 0.9883, 0.8987], ["O", 0.3675, 0.1797, 0.7873], ["O", 0.848, 0.4062, 0.4397], ["O", 0.0389, 0.5387, 0.9191], ["O", 0.5246, 0.8724, 0.7272], ["O", 0.3923, 0.8153, 0.5969], ["Si", 0.7688, 0.1095, 0.9283], ["O", 0.0872, 0.7126, 0.9674], ["Si", 0.0855, 0.1307, 0.8313], ["O", 0.0638, 0.1484, 0.4524], ["O", 0.691, 0.9412, 0.5916], ["O", 0.5222, 0.1066, 0.7304], ["O", 0.2016, 0.6474, 0.7631], ["O", 0.8919, 0.7862, 0.6354], ["Si", 0.1739, 0.381, 0.5393], ["O", 0.2352, 0.5308, 0.9615], ["Hf", 0.2834, 0.5158, 0.7874], ["O", 0.5768, 0.9826, 0.6609], ["Si", 0.7552, 0.2628, 0.7919], ["Hf", 0.2761, 0.2674, 0.746], ["O", 0.9022, 0.3777, 0.893], ["O", 0.1104, 0.8582, 0.7481], ["O", 0.7204, 0.3812, 0.5031], ["Hf", 0.9323, 0.1609, 0.6572], ["O", 0.3993, 0.0482, 0.4745], ["O", 0.4814, 0.3285, 0.9362], ["Si", 0.5814, 0.9939, 0.7095], ["Si", 0.8416, 0.6516, 0.6337], ["Hf", 0.7679, 0.408, 0.6985], ["O", 0.7005, 0.9334, 0.5135], ["O", 0.7089, 0.0136, 0.9633], ["Si", 0.6225, 0.5399, 0.6124], ["N", 0.9744, 0.6884, 0.7865], ["O", 0.908, 0.3232, 0.6068], ["O", 0.4997, 0.9869, 0.558], ["O", 0.2481, 0.3454, 0.6911], ["Si", 0.8314, 0.8749, 0.5005], ["Hf", 0.8798, 0.9164, 0.5984], ["O", 0.3697, 0.668, 0.5373], ["O", 0.555, 0.521, 0.8032], ["Hf", 0.9854, 0.3482, 0.7654]]}, "definitions": "The barrier for holes is the channel's valence edge less the insulator's, and that for electrons is the insulator's conduction edge less the channel's. By our own rule, the glass's valence edge passes over one filled level for every 20 anions, which in oxides usually puts it 0.2 to 0.7 eV under the highest, and with nitrogen can put it further. Its conduction edge passes over up to as many empty levels that are spread over fewer than ten atoms.", "run_times": ["r²SCAN and HSE06 on the channel's crystal in our DFT code (8 atoms): 41 s on 16 vCPUs (AMD EPYC).", "melt, quench and vibrations of the glass with PET-MAD, 6 runs (116 atoms): 943 to 2,788 s each on 4 vCPUs (AMD EPYC, Intel Xeon).", "r²SCAN relaxation of the glass in our DFT code, 6 runs (116 atoms): 164 to 532 s each on 16 vCPUs (AMD EPYC, Intel Xeon).", "levels of the glass in our DFT code, once with HSE06 and twice with dielectric-dependent PBE0, 6 runs (116 atoms): 365 to 622 s each on 16 vCPUs (AMD EPYC, Intel Xeon).", "melt and quench of the insulator on the channel with PET-MAD, 10 runs (245 atoms): 587 to 1,393 s each on 16 vCPUs (AMD EPYC, Intel Xeon).", "r²SCAN relaxation of the stack in our DFT code, 10 runs (245 atoms): 285 to 604 s each on 16 vCPUs (Intel Xeon)."]}